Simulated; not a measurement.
{"material": "amorphous SiO₂/largely crystalline HfO₂ with an oxide layer of Ra, at 3.6×10¹⁴ cations/cm²", "family": "thinner and thicker dipole layers between amorphous silica and largely crystalline hafnia", "design": {"dopant": "Ra", "codopant": null, "share": 50, "cations": 4}, "added_cations_1e14_per_cm2": {"Ra": 3.63}, "method": "Learned potentials made this structure. NEP89 quenched the two films, and PET-MAD relaxed them, and then, with every mass set to 25 u, melted the middle of the stack at 5000 K, held it at 3200 K for 4.5 ps, cooled it to 1400 K in 9 ps and then to 100 K, and relaxed it. r²SCAN at 500 eV (PAW, Γ point, dipole correction) then relaxed it for up to 12 steps, towards 0.12 eV/Å. Atoms tagged 0 stayed where the potentials put them, and those tagged 2 moved as one body. The undoped stacks' and crystalline oxides' values were calculated beforehand in the DFT code, with the same PAW files. A threshold shift is the vacuum step of a blank, which is the same stack with a layer of HfO₂, less this stack's. The blank's layer has as many cations as this one. What HSE06 adds to the blank is taken from a blank with eight. No cell was tested for whether bonds still join the silica to the hafnia.", "check_against_measurements": "At this dose the method failed its check. With La, Al and Y, mean shifts from the blank were 0.165 V off, where predicting no shift gives 0.166, though the three came out in the measured order. From the stack with no layer, which wasn't the check's zero, they were 0.05 V off. The measured values were interpolated or scaled from other doses, and the other elements and quantities are unchecked at this one. No measured shift was compared for Ra.", "limits": "There is no silicon channel, gate metal or fixed charge, and the layer was put at the interface by hand. The potentials have no explicit long-range electrostatics. PET-MAD's energies favour large dipoles more than r²SCAN's do, so it probably exaggerates differences between layers. The slab's free faces can set its gap. The melt's height is fixed by an assumed volume for each oxide, which the added thickness mostly repeats.", "note": "This is one small glass. Its step scatters from glass to glass by 0.6 to 1.2 V, depending on the layer, so only the mean of many is a prediction. A state's shares are as the DFT code divides it among the atoms, and another division would give other shares.", "zero_of_the_shifts": "The blank only adds HfO₂ to HfO₂, which should shift nothing, yet its vacuum step lies 0.21 ± 0.05 V from that of the stack with no layer, for an unknown cause. So the zero of these shifts is unsure by about that much, and those from the blank were mostly more negative than the measured ones.", "threshold_shift_of_all_cells_V": {"mean": -0.875, "standard_error": 0.082, "cells": 128, "mean_from_the_stack_with_no_layer": -0.662}, "r2SCAN": {"vacuum_step_hafnia_less_silica_eV": -0.446, "slab_gap_eV": 3.739, "highest_filled_state_shares": {"Si": 0.0, "O": 0.95, "Hf": 0.05, "Ra": 0.0}, "lowest_empty_state_shares": {"Si": 0.03, "O": 0.6, "Hf": 0.1, "Ra": 0.27}, "threshold_shift_V": -1.512, "largest_force_left_eV_per_angstrom": 0.113, "dopants": {"Ra": {"effective_coordination_number": 5.89, "oxygen_bond_angstrom": 2.818, "share_of_its_oxygens_on_Si": 0.38, "share_of_its_oxygens_on_Hf": 0.62}}, "Si_O_Si_bridges": 46, "oxygens_on_one_Si": 4, "O_O_bonds": 0}, "structure_from_the_learned_potentials": {"cell_angstrom": [10.5, 10.5, 28.0], "elements": "Si Si Si O Si O Si O O O O Si Si Si Si O O Si O Si Si O O Si O Si O O Si O O Si O Si O Si Si O Si Si Si O O O O O O O O Si O O O O Si O O O O O O O O O O O O O O O O O O Hf Hf O O O O O O O O O Hf O O O O O O O O Hf O O O Hf O Hf O O Hf O Hf Hf Hf O O O Hf O O Hf Hf O O Hf O O Hf Hf O O O Hf Hf O O Hf Hf O Hf O O O O Hf Hf O O Hf O O Ra O Ra O O Ra O Ra", "tags": "10111100011101110101110110100110100001000111000001010100100100000101011121111211211122212221211122121122112222222211222211212111121121211212122111111111", "positions_angstrom": [[4.707, 10.238, 11.95], [4.583, 10.281, 6.039], [5.566, 7.46, 11.067], [0.478, 0.462, 11.198], [0.288, 8.075, 12.109], [8.757, 3.908, 9.829], [7.96, 3.932, 8.425], [3.571, 0.845, 5.281], [2.392, 4.998, 7.543], [4.501, 6.999, 17.244], [5.832, 6.826, 9.613], [8.325, 6.386, 11.652], [2.43, 1.911, 5.798], [2.916, 3.583, 12.143], [5.195, 2.523, 10.443], [2.788, 0.798, 9.696], [4.439, 0.126, 7.642], [2.845, 6.42, 11.314], [9.932, 1.533, 7.297], [8.165, 3.47, 11.212], [9.36, 0.763, 11.278], [4.351, 6.717, 11.88], [4.771, 2.489, 8.82], [2.027, 0.878, 11.123], [3.152, 3.365, 13.708], [3.667, 1.329, 8.444], [3.04, 6.452, 9.712], [2.744, 3.464, 5.37], [8.448, 7.494, 6.596], [9.578, 6.947, 12.533], [1.962, 2.414, 11.61], [3.612, 7.319, 6.326], [1.818, 7.503, 11.928], [7.721, 10.218, 5.857], [0.664, 5.128, 5.677], [2.115, 6.365, 8.375], [6.062, 6.389, 8.065], [6.661, 3.058, 10.831], [2.249, 4.91, 5.918], [8.604, 1.15, 8.151], [9.87, 1.815, 5.694], [2.253, 5.033, 11.902], [10.356, 8.376, 10.519], [8.666, 6.519, 10.08], [9.361, 3.34, 5.356], [0.924, 1.578, 5.229], [7.606, 2.42, 7.966], [9.434, 7.773, 7.874], [8.337, 8.736, 5.555], [9.901, 7.31, 9.346], [4.711, 6.505, 7.204], [5.173, 1.075, 11.146], [7.852, 10.403, 7.47], [8.552, 10.315, 12.237], [9.651, 4.77, 6.1], [9.295, 4.494, 7.672], [0.64, 6.336, 9.033], [6.132, 10.405, 5.512], [3.072, 6.178, 5.27], [8.108, 4.819, 12.157], [4.128, 8.732, 5.74], [7.008, 7.414, 7.29], [8.808, 6.131, 5.765], [6.715, 4.896, 8.054], [2.352, 7.602, 7.336], [0.356, 8.957, 13.436], [8.712, 0.802, 5.114], [3.016, 10.441, 12.063], [2.51, 1.845, 7.425], [8.883, 0.854, 9.714], [6.946, 7.212, 11.959], [9.04, 2.319, 11.914], [8.65, 1.682, 22.813], [3.064, 6.952, 18.671], [8.395, 10.411, 18.739], [1.907, 7.499, 16.843], [4.481, 10.24, 17.221], [8.62, 3.433, 20.858], [4.475, 5.253, 19.184], [5.203, 9.976, 13.429], [0.966, 8.668, 22.886], [4.507, 8.668, 19.24], [6.978, 6.956, 17.102], [9.825, 1.646, 19.191], [4.775, 5.17, 21.342], [8.654, 8.674, 22.822], [8.618, 10.421, 20.866], [2.011, 5.198, 18.45], [5.895, 3.424, 21.046], [3.405, 1.675, 22.824], [8.623, 6.932, 20.857], [2.076, 2.975, 16.647], [0.65, 6.927, 21.057], [3.832, 3.227, 15.567], [1.988, 1.728, 18.965], [9.659, 7.335, 17.072], [3.406, 8.665, 22.813], [7.364, 6.923, 22.439], [9.695, 5.182, 19.129], [10.03, 5.178, 21.344], [7.232, 5.152, 18.851], [5.144, 9.01, 10.949], [7.359, 3.428, 22.439], [3.371, 6.904, 20.864], [8.461, 6.863, 18.687], [3.143, 10.418, 18.762], [10.03, 8.673, 21.355], [3.365, 10.427, 20.868], [3.366, 3.415, 20.859], [3.404, 5.161, 22.819], [10.031, 1.676, 21.351], [0.964, 1.676, 22.881], [0.961, 5.176, 22.876], [7.362, 10.425, 22.447], [5.82, 8.62, 17.695], [6.997, 10.312, 17.091], [0.643, 3.426, 21.06], [2.115, 10.422, 22.456], [6.215, 8.671, 22.87], [0.644, 10.423, 21.073], [8.467, 3.464, 18.653], [5.735, 5.241, 17.477], [6.209, 5.174, 22.868], [9.764, 10.447, 17.168], [8.651, 5.182, 22.809], [3.004, 3.524, 18.816], [5.791, 1.541, 17.558], [9.778, 8.719, 19.244], [4.52, 3.372, 17.545], [2.114, 6.918, 22.449], [0.536, 8.771, 17.641], [1.971, 8.705, 19.092], [4.774, 1.675, 21.348], [5.177, 1.811, 15.518], [6.212, 1.681, 22.871], [4.564, 1.481, 19.197], [7.278, 8.655, 19.05], [4.782, 8.669, 21.346], [0.546, 1.634, 17.533], [5.89, 10.425, 21.062], [1.765, 10.433, 17.087], [2.114, 3.422, 22.447], [5.896, 6.92, 21.048], [7.014, 3.365, 17.066], [2.945, 9.286, 14.761], [9.755, 3.137, 17.04], [7.154, 3.129, 14.505], [5.151, 4.711, 15.477], [4.262, 3.567, 11.245], [0.601, 5.352, 16.15], [7.316, 1.65, 18.911], [8.266, 9.153, 14.415]]}, "structure_after_r2SCAN": {"cell_angstrom": [10.5, 10.5, 28.0], "elements": "Si Si Si O Si O Si O O O O Si Si Si Si O O Si O Si Si O O Si O Si O O Si O O Si O Si O Si Si O Si Si Si O O O O O O O O Si O O O O Si O O O O O O O O O O O O O O O O O O Hf Hf O O O O O O O O O Hf O O O O O O O O Hf O O O Hf O Hf O O Hf O Hf Hf Hf O O O Hf O O Hf Hf O O Hf O O Hf Hf O O O Hf Hf O O Hf Hf O Hf O O O O Hf Hf O O Hf O O Ra O Ra O O Ra O Ra", "tags": "10111100011101110101110110100110100001000111000001010100100100000101011121111211211122212221211122121122112222222211222211212111121121211212122111111111", "positions_angstrom": [[4.69, 10.161, 11.9], [4.583, 10.281, 6.039], [5.502, 7.365, 11.066], [0.455, 0.341, 11.162], [0.213, 8.026, 12.117], [8.759, 3.854, 9.822], [7.96, 3.932, 8.425], [3.571, 0.845, 5.281], [2.392, 4.998, 7.543], [4.122, 7.147, 16.837], [5.817, 6.752, 9.613], [8.282, 6.32, 11.622], [2.43, 1.911, 5.798], [2.713, 3.573, 11.923], [5.189, 2.45, 10.459], [2.785, 0.692, 9.632], [4.439, 0.126, 7.642], [2.782, 6.426, 11.23], [9.932, 1.533, 7.297], [8.167, 3.396, 11.198], [9.341, 0.684, 11.249], [4.286, 6.589, 11.849], [4.771, 2.489, 8.82], [1.992, 0.791, 11.04], [2.595, 3.594, 13.505], [3.667, 1.329, 8.444], [3.038, 6.675, 9.657], [2.744, 3.464, 5.37], [8.448, 7.494, 6.596], [9.511, 6.892, 12.513], [1.843, 2.359, 11.366], [3.612, 7.319, 6.326], [1.752, 7.4, 12.004], [7.721, 10.218, 5.857], [0.664, 5.128, 5.677], [2.115, 6.365, 8.375], [6.062, 6.389, 8.065], [6.642, 3.02, 10.846], [2.249, 4.91, 5.918], [8.604, 1.15, 8.151], [9.87, 1.815, 5.694], [2.137, 4.963, 11.371], [10.356, 8.3, 10.505], [8.641, 6.463, 10.051], [9.361, 3.34, 5.356], [0.924, 1.578, 5.229], [7.606, 2.42, 7.966], [9.434, 7.773, 7.874], [8.337, 8.736, 5.555], [9.891, 7.252, 9.336], [4.711, 6.505, 7.204], [5.208, 0.956, 11.05], [7.852, 10.403, 7.47], [8.491, 10.197, 12.106], [9.651, 4.77, 6.1], [9.295, 4.494, 7.672], [0.629, 6.279, 9.001], [6.132, 10.405, 5.512], [3.072, 6.178, 5.27], [8.106, 4.753, 12.135], [4.128, 8.732, 5.74], [7.008, 7.414, 7.29], [8.808, 6.131, 5.765], [6.715, 4.896, 8.054], [2.352, 7.602, 7.336], [0.259, 8.952, 13.392], [8.712, 0.802, 5.114], [3.011, 10.436, 12.017], [2.51, 1.845, 7.425], [8.9, 0.854, 9.687], [6.885, 7.108, 11.949], [9.026, 2.24, 11.911], [8.247, 1.798, 22.414], [2.673, 7.056, 18.276], [8.015, 10.531, 18.343], [1.522, 7.562, 16.52], [4.106, 10.368, 16.871], [8.216, 3.548, 20.46], [4.098, 5.396, 18.787], [5.231, 9.85, 13.349], [0.562, 8.784, 22.488], [4.112, 8.78, 18.854], [6.604, 7.107, 16.699], [9.427, 1.772, 18.785], [4.371, 5.286, 20.944], [8.25, 8.79, 22.424], [8.214, 10.537, 20.468], [1.639, 5.295, 18.102], [5.491, 3.539, 20.648], [3.001, 1.79, 22.426], [8.22, 7.048, 20.458], [1.735, 3.068, 16.345], [0.246, 7.042, 20.658], [3.547, 3.377, 15.228], [1.558, 1.817, 18.62], [9.254, 7.485, 16.643], [3.002, 8.781, 22.414], [6.96, 7.039, 22.04], [9.316, 5.289, 18.687], [9.627, 5.294, 20.945], [6.859, 5.302, 18.462], [5.046, 8.899, 10.909], [6.955, 3.544, 22.04], [2.968, 7.02, 20.466], [8.085, 6.995, 18.274], [2.731, 10.532, 18.382], [9.627, 8.789, 20.957], [2.961, 10.543, 20.469], [2.962, 3.53, 20.46], [3.0, 5.277, 22.42], [9.627, 1.792, 20.952], [0.56, 1.792, 22.482], [0.557, 5.292, 22.478], [6.958, 10.541, 22.048], [5.436, 8.751, 17.338], [6.623, 10.441, 16.727], [0.239, 3.542, 20.662], [1.712, 10.537, 22.057], [5.811, 8.787, 22.472], [0.24, 10.539, 20.674], [8.084, 3.575, 18.268], [5.361, 5.381, 17.096], [5.806, 5.29, 22.469], [9.375, 10.558, 16.764], [8.247, 5.298, 22.411], [2.602, 3.604, 18.417], [5.396, 1.657, 17.211], [9.393, 8.828, 18.841], [4.158, 3.511, 17.188], [1.71, 7.033, 22.051], [0.161, 8.871, 17.246], [1.574, 8.819, 18.719], [4.37, 1.791, 20.95], [4.843, 1.947, 15.145], [5.808, 1.796, 22.473], [4.131, 1.629, 18.809], [6.892, 8.772, 18.677], [4.378, 8.785, 20.947], [0.172, 1.732, 17.14], [5.486, 10.54, 20.663], [1.386, 10.535, 16.709], [1.711, 3.538, 22.049], [5.492, 7.036, 20.649], [6.616, 3.482, 16.78], [2.769, 9.19, 14.601], [9.31, 3.174, 16.581], [7.084, 3.073, 14.368], [4.851, 4.845, 15.111], [4.224, 3.398, 11.339], [0.207, 5.395, 15.846], [6.911, 1.747, 18.563], [7.915, 9.063, 14.316]]}, "run_times": ["melt and quench of 2 cells with the learned potential PET-MAD, 64 runs (152 atoms): 1,861 to 4,522 s each on 4 vCPUs (AMD EPYC, Intel Xeon).", "r²SCAN relaxation, 128 runs (152 atoms): 225 to 1,373 s each on 16 vCPUs (AMD EPYC, Intel Xeon).", "HSE06 single point, 4 runs (152 atoms): 377 to 443 s each on 16 vCPUs (AMD EPYC)."]}